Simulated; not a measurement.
{"formula": "Ba2FeUO6", "space_group": "Fm-3m", "property": "Bader charges", "method": {"name": "r²SCAN+U (U = 2.5 eV on Fe and 1 eV on uranium), with Bader's analysis of the density", "program": "our DFT code", "known_error": "In our tests on over 100 crystals, our DFT code's and VASP's mean charges of an element differed by 0.01 e in the median, and by about 0.3 e at most, in perchlorates, where our DFT code's match a calculation with all the electrons."}, "notes": ["A Bader charge is not an oxidation state: in a salt it's usually smaller, and in an alloy it also counts how the atoms share the space.", "Our own script averages the atoms' charges, and gives any maximum of the density on a bond between two like atoms of a non-metal or metalloid to those atoms.", "The values leave out spin–orbit coupling.", "The remaining notes are on the crystal's structure and ground state.", "The ground state's moments on uranium are the spins alone, without the orbital moments that spin–orbit coupling brings. The real moments on uranium, and their order, may be quite different, or they may vanish.", "In our tests on oxides, the gap in r²SCAN with a U missed measured ones by 0.5 eV on average, and was about as often too wide as too narrow.", "With spin–orbit coupling a gap in r²SCAN+U is usually too narrow, so it needn't be nearer the real one than the gap without.", "r²SCAN+U can choose the wrong magnetic order, or give one to a crystal that really has none."], "structure": {"cell": {"a": 8.382}, "sites": [["Ba", "8c", 0.25, 0.25, 0.25], ["Fe", "4a", 0, 0, 0], ["U", "4b", 0.5, 0.5, 0.5], ["O", "24e", 0.2438, 0, 0]], "relaxed_in": "r²SCAN+U (U = 2.5 eV on Fe and 1 eV on uranium)", "starting_structure": "a measured one from the Crystallography Open Database"}, "values": {"mean_charges_e": {"Ba": 1.59, "Fe": 1.94, "U": 2.72, "O": -1.3}, "mean_basin_volumes_Å3": {"Ba": 22.4, "Fe": 7.7, "U": 14.6, "O": 13.4}}, "ground_state": {"method": "r²SCAN+U", "program": "our DFT code", "energy_above_hull_meV_per_atom": 0, "magnetic_order": "ferromagnetic"}, "run_times": {"this_property": ["Our DFT code, r²SCAN+U single point with Bader charges (10 atoms, 7×7×7 k-mesh, spin-polarised): 26 s on 4 vCPUs (AMD EPYC)."]}}